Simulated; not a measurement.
{"formula": "GdRuSi", "space_group": "P4/nmm", "property": "magnetic moments under pressure", "method": {"name": "r²SCAN, from cells of slightly less and more volume with the shape and atoms relaxed, at 0 K", "program": "dft", "known_error": "In our tests of r²SCAN on three strongly magnetic metals, the net moment's fall with pressure was within 12% of the measured one in two of them, but three times too small in YFe₂, and in 29 crystals whose d ln m/d ln V was 1 or more, another meta-GGA found no magnetic order in half, and typically differed by a factor of two in the rest."}, "notes": ["The remaining notes are on the crystal's structure and ground state.", "r²SCAN can choose the wrong magnetic order in a metal."], "caution": "The crystal's structure or ground state is in some doubt; see the notes after the results.", "values": {"log_moment_slope_with_log_volume": 0.11, "hydrostatic_bulk_modulus_GPa": 94.0}, "structure": {"origin_choice": 2, "cell": {"a": 4.185, "c": 6.72}, "sites": [["Gd", "2c", 0.25, 0.25, 0.3225], ["Ru", "2a", 0.75, 0.25, 0], ["Si", "2c", 0.25, 0.25, 0.8212]], "relaxed_in": "r²SCAN", "starting_structure": "a measured one from the Crystallography Open Database"}, "ground_state": {"method": "r²SCAN", "program": "dft", "energy_above_hull_meV_per_atom": 0, "magnetic_order": "ferromagnetic"}, "notes_on_the_results": {"notes": ["With 2% less and more volume (steps of 0.02 in ln V), and the shape and atoms relaxed, in the same magnetic order, the pressure changes by +2.02 and −1.74 GPa, which is a bulk modulus of 94.0 GPa. Each 1% of volume changes a by 0.20% and c by 0.61%.", "The integral of the spin density's size, which is 2.62 μB per atom, changes by −0.23% when squeezed and by +0.21% when stretched, so d ln m/d ln V is 0.11. The net moment changes by −0.012 and +0.009 μB per formula unit.", "The remaining notes are on the crystal's structure and ground state.", "Learned potentials relaxed some other structures of this formula and put them higher, and DFT didn't calculate them, so one may still be lower."]}, "run_times": {"this_property": ["r²SCAN relaxation in a fixed cell, 5 runs (6 atoms, 720 k-points, spin-polarised): from 15 s to 28 s (both of those: 3 steps) on 16 vCPUs (AMD EPYC), summing to 94 s."]}}